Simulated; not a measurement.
{"series": "The resistance of grain boundaries in TiC (rock salt): the misorientation of the (113) twin, on other planes through [1-10]", "what_changes": "the plane's inclination to (113). A member keeps its usual name, which may be another description of the same boundary.", "about": "These values are gathered from the members' own records, and the series may have further members that aren't given here. A pair of members is compared in the methods that have both. The methods disagree on it if two put it in opposite orders, each by more than any stated margin, and it's otherwise too close to tell if one is within that margin. Signs are counted likewise. A percentage is null where the mean size is within the margin. Agreement between methods doesn't show that they're right.", "quantities": [{"quantity": "the specific resistance at 300 K, in fΩ m²", "methods_and_checks": ["Landauer transmission from plane-wave DFT, in r²SCAN, PBEsol and LAK (the meta-GGA of Lebeda, Aschebrock and Kümmel), across one flat, ordered boundary that r²SCAN relaxed from potentials' proposals. The resistance leaves out the perfect crystals' ballistic one. We found no usable measurement of the resistance of a boundary or fault in such a compound. On elemental metals' clean boundaries this method missed its lab check, as in earlier studies, since real polycrystals resisted up to several times as much."], "members": [{"member": "Σ11 (113)[1-10] symmetric tilt boundary, at 0.0°", "r²SCAN": 19.3, "PBEsol": 16.9, "LAK": 19.0}, {"member": "Σ11 (332)[1-10] symmetric tilt boundary, at 90.0°", "note": "In the transmission's longer slab r²SCAN leaves a force of 0.13 eV/Å on a relaxed atom.", "r²SCAN": 11.9, "PBEsol": 13.1, "LAK": 10.9}], "agreement": {"margin": 0.02, "all methods": {"on_each_member's_sign": {"agree": 2, "disagree": 0}, "on_each_pair's_order": {"agree": 1, "disagree": 0}}, "PBEsol against r²SCAN": {"on_each_member's_sign": {"agree": 2, "disagree": 0}, "on_each_pair's_order": {"agree": 1, "disagree": 0}, "mean_difference": -0.6, "mean_absolute_difference_as_percent_of_the_mean_size": 11.5, "mean_absolute_difference_in_changes_between_members_as_percent_of_their_mean_size": 48.6}, "LAK against r²SCAN": {"on_each_member's_sign": {"agree": 2, "disagree": 0}, "on_each_pair's_order": {"agree": 1, "disagree": 0}, "mean_difference": -0.65, "mean_absolute_difference_as_percent_of_the_mean_size": 4.2, "mean_absolute_difference_in_changes_between_members_as_percent_of_their_mean_size": 9.5}}}]}